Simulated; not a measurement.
{"property": "core-level binding energies and their shifts (XPS)", "surface": "bare AlN(10-10)", "species": "HCl (hydrogen chloride), after a reaction on the surface. It is split into Cl (bonded to the surface's Al) and H (bonded to the surface's N). Within the adsorbate 1 Cl–H bond opened.", "structure_from": "r²SCAN+rVV10 in our DFT code relaxed it, after a search with a learned potential. That search was for the whole adsorbate and met this product on the way, so other products may lie lower, and the barrier to it wasn't calculated. In that functional it lies at -3.50 eV from the clean slab and the free adsorbate.", "series": ["Core levels of the products of the adsorption of the hydrides of Si, P, S and Cl on bare AlN(10-10), changing the element", "Core levels of the products of the adsorption of the hydrogen halides on bare AlN(10-10), changing the halogen", "Core levels of the products of the adsorption of chlorinating gases on bare AlN(10-10), changing the gas", "Core levels of the products of the adsorption of HCl on the bare nonpolar faces of hexagonal semiconductors, changing the compound", "Core levels of the products of the adsorption of HCl on AlN(10-10), changing how the surface is ended"], "slab": "The slab was cut from the bulk crystal, with 4 bilayers and a bare, relaxed back. The lowest 2 are held. Here its cell has 48 Al, 48 N, Cl and H in all, on 0.93 nm², which makes 1.08 of the added species per nm².", "definition": "A binding energy is the energy that takes one electron out of that atom's core shell, with the other electrons relaxed and the nuclei held, as in the main line of an X-ray photoelectron spectrum (XPS). It counts from the clean face's vacuum level, with the substrate's own lines held where they are on the clean face, as spectra are aligned in practice. A measured spectrum counts from the sample's Fermi level, and so lies several eV lower, so it's the distances between the lines here, the substrate's included, that compare with one. A shift is this line less the other, so that a positive one is a higher binding energy. Its initial-state part is the change in the depth of the shell's Kohn–Sham level without a hole, and its final-state part is the rest, which is negative where the hole is better screened. Satellites, multiplets and vibrations are left out.", "method": "Plane-wave PAW DFT in VASP 6.6.1, in r²SCAN, HSE06 and PBEsol, all on that one structure, with a cutoff of 450 eV, real-space projectors, Gaussian smearing of 0.05 eV, the Γ point, and the Coulomb kernel cut off across the vacuum. The PAW files are Al_GW, N_GW, Cl_GW and H. Each energy is the difference of two self-consistent total energies, with and without the hole (ΔSCF). The hole is spherical and has no spin, and the rest of the core is frozen. The runs have no spin. The electron leaves the slab. Our own classical correction turns the thin slab, with a hole in every cell, into a thick solid with one hole. It treats the hole as a charge in a layered dielectric (after Komsa and Pasquarello, Phys. Rev. Lett. 110, 095505, 2013), whose permittivity is the slab's own answer to a field in r²SCAN. With a hole the bands' fillings are held, with few or no empty bands, so VASP's warnings of too few bands and of their order are expected. The energy is minimised until a step gains under 3 meV, or for at most 16 steps (twice, if those still gain over 30), in PBEsol from the ground state's orbitals, and then in each other functional from the last one's. That aims at the state which grows out of the ground state, though where the hole pulls an empty level down, electrons can drift into it. Charges are Bader's, from critic2, and count the hole's own. They're only a rough guide to a shift, since a hole makes its atom's basin swell, and the border between two atoms of one element moves easily. So a species' gain of Bader electrons overstates what the hole draws from the slab, most of all where its atom is bonded to the surface. A bond here is a distance within about 0.4 Å of the sum of two covalent radii.", "scale": "The calculation gives only differences, so each functional is made to match one measured line of each element, which no shift depends on: Cl 2p3/2 at 207.39 eV in HCl gas (as given by Beach, 1985); Al 2p3/2 at 72.7 eV from the Fermi level in aluminium (as given by Preobrajenski et al., 2021), with HSE06 made to match r²SCAN on AlCl3 gas instead; N 1s at 405.52 eV in NH3 gas (as given by Jana and Herbert, 2023). ", "known_errors": "Our lab check was on OH, water and small molecules on oxides, half of them on TiO₂. r²SCAN missed 14 measured shifts between two lines of one element in one sample by 0.30 eV on average, or 11% of their mean size (HSE06 by 0.31 eV and PBEsol by 0.29 eV), and by 1.1 at most, and had the right sign in 14 of the 14 of 0.2 eV or more. It missed 4 distances between lines of unlike elements by 0.34 eV on average, or 0.16% (HSE06 by 0.26 eV and PBEsol by 0.53 eV), and by 0.5 at most. That met our own marks. It had no case like this one, with such a species on this sort of substrate, so these values' errors may be larger. The scale of Al is set in a metallic crystal, and carries over to other materials less well. On such scales r²SCAN's binding energies of gases were off from measurements by -0.1 to +0.1 eV for Sn, -1.2 to -0.3 eV for Ti, -1.1 to -0.3 eV for Cr, +0.3 to +0.4 eV for Fe and +0.2 to +0.9 eV for Co (at most 0.3%), and no other element was tested. A distance between such a line and another element's has that error too, and shifts between like compounds should be surer. On the molecules by which we chose the PAW files, r²SCAN's shifts differed on average from those of all-electron PySCF, whose whole core relaxes, by 0.09 eV for Cl (3%; 7 molecules; 0.03 eV in the final-state part alone), 0.15 eV for Al (6%; 6 molecules; 0.09 eV in the final-state part alone) and 0.04 eV for N (1%; 8 molecules; 0.02 eV in the final-state part alone). In tests on a few insulators and semiconductors, a line moved by 0.03 eV on average and 0.16 at most with the holes twice as far apart, at the same coverage (21 holes, in PBEsol); by 0.03 eV on average and 0.10 at most with a thicker slab (9 holes, in PBEsol); by 0.01 eV on average and 0.08 at most with a finer k-mesh (15 holes, in PBEsol); by 0.03 eV on average and 0.13 at most with a cutoff of 600 eV and exact projectors (9 holes, in r²SCAN). Between our thin slabs of one compound, the distance of the substrate's own lines from each other varies by up to about 0.4 eV (0.7 in SrTiO₃). No shift of a surface species from a free molecule was checked against measurements, and such a one also has the error of the face's vacuum level. The lines are for this coverage, and include the field of the species in the other cells. In three PBEsol tests outside metals, a quarter of the coverage moved a line by 0.14 to 0.37 eV, or 14 to 27% of the species' change to the vacuum level. A line also depends on its structure: bonds 0.02 Å shorter moved one molecule's Hf 4f by 0.22 eV.", "substrate": {"about": "Its own lines are of a hole on one atom near the clean slab's middle, which is only 4 Å under its outermost atoms, moved by their initial-state shifts to the mean of that element's atoms there.", "binding_energy_eV": {"Al 2p3/2": {"r²SCAN": 77.53, "HSE06": 77.4, "PBEsol": 77.48}, "N 1s": {"r²SCAN": 401.11, "HSE06": 401.12, "PBEsol": 401.35}}, "electronic_permittivity_in_the_slab's_middle_in_r²SCAN": 4.4, "change_of_the_vacuum_level_from_the_clean_face's_in_r²SCAN_eV": 0.58}, "lines": [{"line": "Cl 2p3/2", "atom": "Cl1", "which_is": "Cl, bonded to Al of the surface", "atoms_like_it_with_itself": 1, "bond_lengths_ang": {"surface Al": [2.14]}, "height_over_the_clean_face's_outermost_heavy_atom_ang": 2.2, "binding_energy_eV": {"r²SCAN": 203.37, "HSE06": 203.32, "PBEsol": 203.43}, "shifts": [{"from": "free HCl's Cl bonded to H", "eV": {"r²SCAN": -4.02, "HSE06": -4.07, "PBEsol": -3.96}, "initial-state_part_in_r²SCAN_eV": -1.73, "final-state_part_in_r²SCAN_eV": -2.29}], "in_r²SCAN": {"bader_charge_without_and_with_the_hole_e": [-0.83, 0.01], "species'_gain_of_bader_electrons_with_the_hole": 0.16, "correction_for_the_hole's_images_already_included_eV": 3.67}}, {"line": "Al 2p3/2", "atom": "Al2", "which_is": "surface Al bonded to 3 N, and to Cl of the species", "atoms_like_it_with_itself": 1, "bond_lengths_ang": {"N": [1.88, 1.88, 1.91], "species Cl": [2.14]}, "height_over_the_clean_face's_outermost_heavy_atom_ang": 0.1, "binding_energy_eV": {"r²SCAN": 78.34, "HSE06": 78.23, "PBEsol": 78.23}, "shifts": [{"from": "the substrate's own line", "eV": {"r²SCAN": 0.8, "HSE06": 0.83, "PBEsol": 0.75}, "initial-state_part_in_r²SCAN_eV": 0.56, "final-state_part_in_r²SCAN_eV": 0.24}], "in_r²SCAN": {"bader_charge_without_and_with_the_hole_e": [2.41, 2.67], "correction_for_the_hole's_images_already_included_eV": 3.35}}, {"line": "N 1s", "atom": "N3", "which_is": "surface N bonded to H and 3 Al", "atoms_like_it_with_itself": 1, "bond_lengths_ang": {"H": [1.02], "Al": [1.88, 1.88, 1.91]}, "height_over_the_clean_face's_outermost_heavy_atom_ang": 0.0, "binding_energy_eV": {"r²SCAN": 402.25, "HSE06": 402.25, "PBEsol": 402.4}, "shifts": [{"from": "the substrate's own line", "eV": {"r²SCAN": 1.14, "HSE06": 1.13, "PBEsol": 1.04}, "initial-state_part_in_r²SCAN_eV": 0.39, "final-state_part_in_r²SCAN_eV": 0.75}], "in_r²SCAN": {"bader_charge_without_and_with_the_hole_e": [-2.03, -1.6], "correction_for_the_hole's_images_already_included_eV": 3.29}}], "agreement_of_the_functionals": {"shifts_whose_sign_they_agree_on": 3, "shifts_whose_sign_they_disagree_on": 0, "their_mean_span": "0.10 eV, or 5% of the shifts' mean size"}, "clean_face's_top_atoms'_binding_energies_in_r²SCAN_eV": ["N bonded to 3 Al, 0.0 Å deep: 400.17", "Al bonded to 3 N, 0.2 Å deep: 78.31", "Al bonded to 4 N, 0.8 Å deep: 77.14", "N bonded to 4 Al, 0.8 Å deep: 401.69"], "structure": {"about": "In Å, with z along the outward normal. The atoms with lines are numbered, and the rest of the species and the slab's nearest atoms follow.", "cell_ang": [[10.556, 0.0, 0.0], [-4.685, 8.773, 0.0], [0.0, 0.0, 22.0]], "atoms": ["Cl1 0.00 0.00 0.00", "Al2 -0.17 0.33 -2.11", "N3 -1.07 2.01 -2.20", "H -1.19 2.24 -1.21", "Al -2.75 1.78 -3.01", "Al 0.06 3.28 -3.01", "N -1.27 -0.88 -3.03", "N 1.45 0.57 -3.03", "Al -5.08 6.21 -2.96", "Al -2.33 7.68 -2.96", "N -3.61 3.47 -3.03", "N -0.87 4.93 -3.03", "N -2.44 1.31 -4.83", "N 0.27 2.76 -4.83", "N -3.42 6.41 -2.24", "Al 2.48 1.92 -2.37", "Al -2.97 -0.99 -2.37", "N 1.66 3.47 -2.18", "N -3.80 0.55 -2.18", "Al -1.54 -0.36 -4.84", "Al 1.17 1.09 -4.84", "Al -2.60 4.89 -2.43", "Al -1.36 2.56 -5.71"]}, "run_times": ["the ground state of a slab in VASP, in PBEsol and then r²SCAN and then HSE06, with its answer to a field (98 atoms): 474 s on 16 vCPUs (AMD EPYC).", "a core hole of a slab in VASP, in PBEsol and then r²SCAN and then HSE06, 3 runs (98 atoms): 298 to 396 s each on 16 vCPUs (AMD EPYC, Intel Xeon)."]}